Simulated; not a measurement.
{"formula": "Ru2TiSi", "space_group": "Fm-3m", "property": "band gap under pressure", "method": {"name": "r²SCAN, from cells of slightly less and more volume with the shape and atoms relaxed, at 0 K", "program": "dft", "known_error": "In our tests of r²SCAN on nine mostly stiff crystals without moments, the gap's dE/d ln V was on average 1.0 eV from the measured one and its dE/dP 7 meV per GPa, though a soft crystal's error per GPa can be many times that."}, "notes": ["The remaining notes are on the crystal's structure and ground state.", "In an intermetallic compound, boride, carbide or silicide of a transition metal, the gap in r²SCAN can be too wide as well as too narrow."], "values": {"gap_slope_with_pressure_meV_per_GPa": -7.6, "gap_slope_with_log_volume_eV": 2.02, "least_direct_gap_slope_with_log_volume_eV": -1.6, "hydrostatic_bulk_modulus_GPa": 266}, "structure": {"cell": {"a": 5.96}, "sites": [["Ru", "8c", 0.25, 0.25, 0.25], ["Ti", "4a", 0, 0, 0], ["Si", "4b", 0.5, 0.5, 0.5]], "relaxed_in": "r²SCAN", "starting_structure": "a calculated one from the Materials Cloud three-dimensional crystals database, as copied in the data set Massive Atomic Diversity"}, "ground_state": {"method": "r²SCAN", "program": "dft", "energy_above_hull_meV_per_atom": 0, "band_gap_eV": 0.11, "magnetic_order": "none"}, "notes_on_the_results": {"notes": ["With 1% less and more volume (steps of 0.01 in ln V), and the shape and atoms relaxed, the pressure changes by +2.72 and −2.60 GPa, which is a bulk modulus of 266 GPa.", "The r²SCAN gap changes by −21 meV when squeezed and by +20 meV when stretched, so dE/d ln V is 2.02 eV and dE/dP is −7.6 meV per GPa.", "The least direct gap changes by +16 meV when squeezed and by −16 meV when stretched, so its dE/d ln V is −1.60 eV and its dE/dP is 6.0 meV per GPa."]}, "run_times": {"this_property": ["r²SCAN relaxation in a fixed cell, 3 runs (4 atoms, 9×9×9 k-mesh, 1 step): 3 to 5 s each on 4 vCPUs, summing to 12 s.", "r²SCAN single point with band energies, 3 runs (4 atoms, 432 k-points, bands at 97 k-points): 2 to 3 s each on 4 vCPUs (AMD EPYC), summing to 7 s.", "Together these used 76 vCPU-seconds."]}}